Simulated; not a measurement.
{"formula": "Cu2Cr3TaS8", "space_group": "R-3m", "property": "surface energy and work function", "of": {"face": "(0 0 0 1)", "terminations": ["half a plane of S, with Cu at 0.79 Å beneath it as cut", "half a plane of S, with S at 0.11 Å beneath it as cut"]}, "method": {"name": "r²SCAN on a slab", "program": "dft", "known_error": "In our r²SCAN tests on four faces of Fe and Ni, work functions were 0.25 to 1.0 eV too low, and Fe's mean surface energy matched measurement; other magnets' are untested."}, "notes": ["The slab was started in the crystal's magnetic order, and no other was tried at the face.", "The surface stress is rough: in our test on one face of a metal, it went from 0.8 to 1.9 N/m with the mesh and the thickness.", "The moments are sizes, for each element's outermost atoms, however deep those lie. Each is within a sphere whose radius is about 0.4 of its atom's shortest bond, so a change in that bond at the face changes the value by that alone.", "The cut leaves half of one plane on each side, and a face that ends in a whole plane can have very different values.", "The slab's two sides differ, so its energy and stress are their means, and any pair of numbers is in the order of the terminations.", "The slab is bare and stoichiometric. A learned potential (PET-OMat) chose its cut and starting positions, from which r²SCAN relaxed it, with its middle held. A reconstruction may have been missed, and no other thickness was tried.", "The values leave out spin–orbit coupling.", "The remaining notes are on the crystal's structure and ground state.", "r²SCAN can choose the wrong magnetic order, or give one to a crystal that really has none."], "caution": "Some of these results are doubtful; see the notes after them.", "values": {"mean_surface_energy_J_per_m2": 1.09, "work_function_eV": [5.39, 6.04], "mean_tensile_surface_stress_averaged_over_directions_N_per_m": -0.1, "outer_atoms_move_out_from_slab_middle_A": [{"S": {"least": -0.11, "greatest": 0.34}}, {"S": -0.05}], "moment_within_spheres_of_topmost_atoms_μB": [{"Cr": 2.7}, {"Cr": 2.67}], "their_moment_within_spheres_in_the_crystal_μB": [{"Cr": 2.74}, {"Cr": 2.74}]}, "structure": {"cell": {"a": 7.084, "c": 16.985}, "sites": [["Cu", "6c", 0, 0, 0.3729], ["Cr", "9d", 0.5, 0, 0.5], ["Ta", "3a", 0, 0, 0], ["S", "6c", 0, 0, 0.2408], ["S", "18h", 0.1599, 0.8401, 0.0862]], "relaxed_in": "r²SCAN", "starting_structure": "a calculated one from the Materials Project", "slab": {"atoms": 56, "thickness_A": 11.3, "surface_cell": {"a": 7.08, "b": 12.27, "gamma": 90.0}}}, "ground_state": {"method": "r²SCAN", "program": "dft", "energy_above_hull_meV_per_atom": 0, "magnetic_order": "antiferromagnetic"}, "notes_on_the_results": {"notes": ["Relaxing moves Cu atoms by up to 1.4 Å, so the values are of a face that has rearranged, and may no longer end as it was cut.", "The cut breaks 6.9 Cr–S (2.43 Å), 5.8 Cu–S (2.24 to 2.27 Å) and 3.5 Ta–S (2.45 Å) bonds per nm², for the two new faces together.", "The remaining notes are on the crystal's structure and ground state.", "Calculated moments can open a gap as narrow as this crystal's in one that is really a metal, as r²SCAN's do in TaSe₂, though a real gap may also be wider."]}, "run_times": {"this_property": ["The learned potential PET-OMat, first guess at the structure, which DFT may not use (28 atoms): 7 s on 4 vCPUs (AMD EPYC).", "The learned potential PET-OMat, screening and relaxations of candidate slabs, 4 runs: from 83 s (at most 96 atoms, 1 face) to 5.2 min (at most 96 atoms, 7 faces) on 16 vCPUs, summing to 11 min.", "r²SCAN relaxation in a fixed cell, 5 runs (18 k-points, spin-polarised, cell with vacuum): from 1.8 min (56 atoms, 6 steps) to 13 min (84 atoms, 7 steps) on 16 vCPUs, summing to 31 min.", "r²SCAN single point, 8 runs (spin-polarised): from 2.9 min (28 atoms, 448 k-points) to 7.5 min (56 atoms, 40 k-points, cell with vacuum) on 16 vCPUs, summing to 37 min.", "r²SCAN single point with band energies (84 atoms, 32 k-points, bands at 14 k-points, spin-polarised, cell with vacuum): 3.0 min on 16 vCPUs (AMD EPYC).", "Together these used 22 vCPU-hours.", "These runs were for 5 cuts of its faces together."]}}